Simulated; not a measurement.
{"formula": "Ni6GeSb", "space_group": "Pmm2", "property": "relaxed structure and formation energy", "method": {"name": "r²SCAN", "program": "dft", "known_error": "On alloys and other crystals with few anions or none in our tests, it missed measured formation enthalpies by 0.05 eV per atom and volumes by 1.5% on average. Its competing phases and elements may have used any of our builds. Put on one zero, their energies agreed within 0.13 meV per atom in nine of ten, but about one magnetic run in fifty ended in another state."}, "notes": ["A learned potential took the relaxation's first steps, and DFT finished it. No distortion of lower symmetry was looked for, except any that an order of spins or orbitals brings, so the crystal may be unstable against one.", "The values with spin–orbit coupling rest on a further run, with no atom moved. All the others leave it out.", "The hull is built from a list of measured and predicted phases of these elements, in the same method. Most of those were relaxed by a learned potential and then loosely by DFT, which in a few left the potential's cell as it was.", "In our tests the cohesive energies of 22 transition metals missed by 0.4 eV per atom on average, and a compound carries its elements' errors in proportion.", "The states at the Fermi level are averaged over about 0.1 eV.", "A label such as Ni1 counts that element's sites, in the structure's order.", "The formation energy is relative to ferromagnetic fcc Ni, diamond Ge and rhombohedral Sb."], "values": {"formation_energy_eV_per_atom": -0.138, "energy_above_hull_meV_per_atom": 48, "cohesive_energy_eV_per_atom": 4.43, "band_gap_eV": 0.0, "states_at_fermi_level_per_eV_per_atom": 0.63, "unenhanced_sommerfeld_coefficient_mJ_per_K2_per_mol_of_atoms": 1.49, "density_g_per_cm3": 9.62, "volume_Å3_per_atom": 11.79, "magnetic_order": "none", "formation_energy_with_spin_orbit_eV_per_atom": -0.136, "band_gap_with_spin_orbit_eV": 0.0, "states_at_fermi_level_with_spin_orbit_per_eV_per_atom": 0.64, "dimensions_of_bonding": 3, "is_polar": true, "nearest_neighbours_Å": {"Ni–Ge": 2.49, "Ni–Ni": 2.49, "Ni–Sb": 2.55}, "neighbours": {"Ni1": "8 Ni (2 at 2.52, 4 at 2.54 and 2 at 2.63 Å), 2 Ge at 2.59 Å and 2 Sb at 2.64 Å [anticuboctahedron]", "Ni2": "8 Ni (4 at 2.51, 2 at 2.52 and 2 at 2.53 Å), 2 Sb at 2.59 Å and 2 Ge at 2.60 Å [anticuboctahedron]", "Ni3": "2 Ge at 2.49 and 2.55 Å, 8 Ni at 2.49 to 2.70 Å and 2 Sb at 2.55 Å [anticuboctahedron]", "Ni4": "2 Ge at 2.50 Å, 8 Ni at 2.50 to 2.68 Å and 2 Sb at 2.55 and 2.59 Å [anticuboctahedron]", "Ge": "12 Ni at 2.49 to 2.60 Å [anticuboctahedron]", "Sb": "12 Ni (6 at 2.55, 4 at 2.59 and 2 at 2.64 Å) [anticuboctahedron]"}, "shortest_distances_of_other_pairs_Å": {"Ge–Sb": 3.69}, "lowest_mixture_of_other_formulas": [{"formula": "Ni3Ge", "space_group": "Pm-3m", "share_of_atoms": 0.5, "formation_energy_eV_per_atom": -0.244, "structure_is_from": "the Materials Project"}, {"formula": "NiSb", "space_group": "P6_3/mmc", "share_of_atoms": 0.25, "formation_energy_eV_per_atom": -0.255, "structure_is_from": "the Materials Project"}, {"formula": "Ni", "share_of_atoms": 0.25}], "energy_above_that_mixture_meV_per_atom": 48}, "structure": {"cell": {"a": 4.151, "b": 5.188, "c": 4.381}, "sites": [["Ni", "1a", 0, 0, 0], ["Ni", "1d", 0.5, 0.5, 0.3651], ["Ni", "2g", 0, 0.2597, 0.5149], ["Ni", "2h", 0.5, 0.2587, 0.867], ["Ge", "1b", 0, 0.5, 0.0067], ["Sb", "1c", 0.5, 0, 0.3715]], "relaxed_in": "r²SCAN", "before_relaxation": {"source": "a calculated one, made by putting other elements into a structure from the Materials Project or the Crystallography Open Database and relaxing it with the learned potential PET-OMat", "space_group": "Pmm2", "cell": {"a": 4.19, "b": 5.23, "c": 4.43}, "sites": [["Ni", "1a", 0, 0, 0], ["Ni", "1d", 0.5, 0.5, 0.3629], ["Ni", "2g", 0, 0.2605, 0.5159], ["Ni", "2h", 0.5, 0.2573, 0.8647], ["Ge", "1b", 0, 0.5, 0.0075], ["Sb", "1c", 0.5, 0, 0.3695]]}}, "notes_on_the_results": {"notes": ["Another structure of this formula, one from Alexandria in space group P4/mmm, lies 24 meV per atom below the crystal. That structure has a formation energy of −0.162 eV per atom and 11.8 Å³ per atom, and is listed with 8 atoms in its primitive cell. On its own mesh of k-points, that structure's gap is zero in r²SCAN.", "No lower state came from starting with parallel or opposed spins."]}, "run_times": {"relaxation_and_ground_state": ["The learned potential PET-OMat, first guess at the structure, which DFT may not use (8 atoms): 10 s on 4 vCPUs (AMD EPYC).", "r²SCAN single point, 15 runs (8 atoms): from 15 s (320 k-points, light settings) to 52 s (320 k-points, spin-polarised, light settings) on 4 vCPUs (Intel Xeon), summing to 9.9 min.", "r²SCAN relaxation (8 atoms, 360 k-points, 5 steps): 10 s on 16 vCPUs (AMD EPYC).", "r²SCAN single point with band energies (8 atoms, 480 k-points, bands at 380 k-points): 13 s on 16 vCPUs (AMD EPYC).", "r²SCAN single point with density of states (8 atoms, 216 k-points, 1,728-point k-mesh for the density of states): 56 s on 4 vCPUs (Intel Xeon).", "r²SCAN+SOC single point with density of states (8 atoms, 216 k-points, 1,728-point k-mesh for the density of states): 83 s on 16 vCPUs (Intel Xeon).", "Together these used 72 vCPU-minutes."]}}